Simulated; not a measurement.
{"formula": "Ni8Si", "space_group": "I4/mmm", "property": "relaxed structure and formation energy", "method": {"name": "r²SCAN", "program": "dft", "known_error": "On magnetic metals in our tests, it missed measured formation enthalpies by 0.08 eV per atom and volumes by 2% on average. Its competing phases and elements may have used one too. Put on one zero, their energies agreed within 0.13 meV per atom in nine of ten, but about one magnetic run in fifty ended in another state."}, "notes": ["A learned potential took the relaxation's first steps, and DFT finished it. No distortion of lower symmetry was looked for, except any that an order of spins or orbitals brings, so the crystal may be unstable against one.", "The hull is built from a list of measured and predicted phases of these elements, in the same method. Most of those were relaxed by a learned potential and then loosely by DFT, which in a few left the potential's cell as it was.", "In our tests the cohesive energies of 22 transition metals missed by 0.4 eV per atom on average, and a compound carries its elements' errors in proportion.", "The states at the Fermi level are averaged over about 0.1 eV.", "A label such as Ni1 counts that element's sites, in the structure's order.", "The formation energy is relative to ferromagnetic fcc Ni and diamond Si.", "Our list of phases has no other structure of this formula, so none was compared.", "r²SCAN can give a metal moments that are too large, or that the real one lacks, and can choose the wrong order."], "values": {"formation_energy_eV_per_atom": -0.167, "energy_above_hull_meV_per_atom": 27, "cohesive_energy_eV_per_atom": 4.82, "band_gap_eV": 0.0, "states_at_fermi_level_per_eV_per_atom": 0.82, "unenhanced_sommerfeld_coefficient_mJ_per_K2_per_mol_of_atoms": 1.93, "density_g_per_cm3": 8.77, "volume_Å3_per_atom": 10.47, "magnetic_order": "ferromagnetic", "kind_of_order_is_decided_in_this_method": true, "net_moment_μB_per_formula_unit": 3.9, "dimensions_of_bonding": 3, "is_polar": false, "nearest_neighbours_Å": {"Ni–Ni": 2.42, "Ni–Si": 2.44}, "neighbours": {"Ni1": "10 Ni at 2.42 to 2.49 Å and 2 Si at 2.44 Å [cuboctahedron]", "Ni2": "1 Si at 2.44 Å and 11 Ni (4 at 2.45 and 7 at 2.47 Å) [cuboctahedron]", "Si": "12 Ni at 2.44 Å [cuboctahedron]"}, "shortest_distances_of_other_pairs_Å": {"Si–Si": 3.49}, "lowest_mixture_of_other_formulas": [{"formula": "Ni", "share_of_atoms": 0.556}, {"formula": "Ni3Si", "space_group": "Pm-3m", "share_of_atoms": 0.444, "formation_energy_eV_per_atom": -0.437, "structure_is_from": "the Materials Project"}], "energy_above_that_mixture_meV_per_atom": 27}, "structure": {"cell": {"a": 7.351, "c": 3.488}, "sites": [["Ni", "8h", 0.3357, 0.3357, 0], ["Ni", "8i", 0.3322, 0, 0], ["Si", "2a", 0, 0, 0]], "relaxed_in": "r²SCAN", "before_relaxation": {"source": "a calculated one from the Alexandria database", "space_group": "I4/mmm", "cell": {"a": 7.419, "c": 3.53}, "sites": [["Ni", "8h", 0.3354, 0.3354, 0], ["Ni", "8i", 0.3316, 0, 0], ["Si", "2a", 0, 0, 0]]}}, "notes_on_the_results": {"notes": ["The relaxed crystal is itself among the listed phases, one from Alexandria."]}, "run_times": {"relaxation_and_ground_state": ["The learned potential PET-OMat, first guess at the structure, which DFT may not use (9 atoms): 7 s on 4 vCPUs (Intel Xeon).", "r²SCAN single point, 5 runs (9 atoms): from 7 s (81 k-points, spin-polarised) to 26 s (1,029 k-points, spin-polarised) on 4 vCPUs (AMD EPYC), summing to 68 s.", "r²SCAN single point, 7 runs (spin-polarised): from 10 s to 46 s (both of those: 18 atoms, 324 k-points, light settings) on 16 vCPUs (AMD EPYC), summing to 2.4 min.", "r²SCAN relaxation, 4 runs (spin-polarised): from 8 s (9 atoms, 375 k-points, 5 steps) to 31 s (18 atoms, 648 k-points, 4 steps) on 16 vCPUs (AMD EPYC), summing to 79 s.", "r²SCAN single point (9 atoms, 648 k-points, spin-polarised, light settings): 3.2 min on 4 vCPUs (AMD EPYC).", "r²SCAN single point, 3 runs (9 atoms, 648 k-points, spin-polarised, light settings): 90 s to 3.3 min each on 16 vCPUs (AMD EPYC), summing to 7.3 min.", "r²SCAN single point with band energies (9 atoms, 1,296 k-points, bands at 229 k-points, spin-polarised): 18 s on 16 vCPUs (AMD EPYC).", "Together these used 3.3 vCPU-hours."]}}